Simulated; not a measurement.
{"material": "P6/mmm LaZn₅(10-10) on Fm-3m TiN(100)", "family": "joints between two conductors", "design": {"substrate": "TiN", "film": "LaZn5", "fit": 1}, "method": "One abrupt interface between two stoichiometric slabs in vacuum, at 0 K, with the film strained to the substrate. Each crystal was relaxed beforehand in r²SCAN+rVV10 in VASP. The learned potential PET-MAD ranked its faces and endings, and with D3 chose the arrangement, and but for a ferromagnet set the film's thinning and inner displacements and each slab's far face, which DFT holds as they are. r²SCAN+rVV10 in our DFT code (PAW, 480 eV, dipole correction) relaxed up to 6 Å on each side of the interface, and the same atoms of each slab alone, for up to three pairs of endings. The values are those of the pair with the highest work of separation less what its two cuts cost in the potential.", "check_against_measurements": {"summary": "The works were compared with published values for 30 pairs. The 6 pairs of solid elements, whose values rest on estimated surface energies, were 0.27 J/m² off (root mean square), but the 24 of a metal on a carbide, nitride or boride, mostly measured as liquid drops and then raised by 28% (the median by which the solid metals' calculated surface energies exceed their liquids' measured surface tensions), were 1.3 J/m² too high on average, and their differences hardly beat predicting none (1.15 against 1.26 J/m²). The work functions of 41 faces, nearly all of elements, were 0.31 eV off, and 0.11 eV too low on average. Works between other compounds, and the distance, are unchecked. About a fifth of the library was added after this comparison: most of its magnets, ordered alloys and semimetals, every crystal of over 24 atoms, and those with Pr, Nd or a noble gas.", "properties": {"work of separation": {"bar": "missed, with an error in a change of 1.18 J/m², against a bar of 0.45 and 1.44 for predicting no change", "least_change_taken_as_resolved": "1.45 J/m²"}, "contact potential": {"bar": "missed, with an error in a change of 0.41 eV, against a bar of 0.30 and 0.82 for predicting no change", "least_change_taken_as_resolved": "0.45 eV"}}}, "known_limit": "Where a line on other endings gives only their values, their warnings weren't printed. Such an ending may have a field, charge in its bands, next to no gap or rearranged atoms, as about half of those in a test of junctions did.", "warnings": ["Nothing tests whether the two crystals would react, or whether this interface could be grown. Other faces, endings or oxygen contents can give very different values."], "substrate": {"formula": "TiN", "space_group": "Fm-3m", "lattice_lengths_A": [4.233, 4.233, 4.233], "face": "(100)", "cells_in_the_ending": 1, "outer_planes_before_relaxing": "TiN, TiN at 2.1 Å", "bare_work_function_eV": 2.83}, "film": {"formula": "LaZn5", "space_group": "P6/mmm", "lattice_lengths_A": [5.41, 5.41, 4.183], "face": "(10-10)", "cells_in_the_ending": 1, "outer_planes_before_relaxing": "Zn, Zn₂ at 0.8 Å, Zn at 1.6 Å", "bare_work_function_eV": 4.14}, "fit": "3 cells of LaZn₅(10-10) on 8 of TiN(100), with [0001] along [001], in 71.7 Å² and 150 atoms; the film is strained by +4.3% and +1.2% in the plane and −2.3% along its normal", "values": {"work_of_separation_J_per_m2": 1.49, "shortest_distance_across_A": 1.99, "contact_potential_eV": 1.32}, "standard_errors": {"work_of_separation_J_per_m2": 0.04, "contact_potential_eV": 0.09, "shortest_distance_across_A": 0.03}, "definitions": {"work_of_separation_J_per_m2": "The energy to part the interface into two relaxed slabs, with the film still strained.", "shortest_distance_across_A": "The shortest distance between an atom of the substrate and one of the film.", "contact_potential_eV": "The film's work function less the substrate's, on the bare faces that join.", "standard_errors": "Rough allowances for tied endings, a field in a slab or charge in r²SCAN's bands. They aren't statistical, and leave out the method's own error."}, "search": ["the learned potential PET-MAD, with D3's dispersion, relaxed 30 placings of 3 pairs of endings, and has a work of separation of 1.66 J/m² for this one", "TiN ends, before relaxing and in one cell of its face, in TiN, TiN at 2.1 Å", "LaZn₅ ends, before relaxing and in one cell of its face, in Zn, Zn₂ at 0.8 Å, Zn at 1.6 Å"], "other_endings": ["in the same DFT with LaZn₅ ending in Zn, LaZn at 1.6 Å, which ranks 0.01 J/m² behind: contact potential +1.13 eV and work of separation 1.57 J/m²", "in the same DFT with LaZn₅ ending in LaZn, Zn at 1.6 Å, Zn₂ at 2.3 Å, which ranks 0.25 J/m² behind: contact potential +0.24 eV and work of separation 1.24 J/m²", "another pair of endings ties with the first, in this ranking or in the potential's alone, so its values could have come first"], "bonding": "shortest distance across 1.99 Å (Zn–N, the film's atom first); contacts within 1.17 times their covalent radii and 0.7 Å of both atoms' shortest: Zn–N 4.2 per nm² at 1.99–2.04 Å, Zn–Ti 9.8 per nm² at 2.69–3.09 Å", "structure": {"cell_A": [[2.993, 2.993, 0.0], [-11.972, 11.972, 0.0], [0.0, 0.0, 38.4]], "symbols": "Ti N Ti N Ti N Ti N Ti N Ti N Ti N Ti N Ti N Ti N Ti N Ti N Ti N Ti N Ti N Ti N Ti N Ti N Ti N Ti N Ti N Ti N Ti N Ti N Ti N Ti N Ti N Ti N Ti N Ti N Ti N Ti N Ti N Ti N Ti N Ti N Ti N Ti N Ti N Ti N Ti N Ti N Ti N Ti N Ti N Ti N Ti N Ti N La Zn Zn Zn Zn Zn La Zn Zn Zn Zn Zn La Zn Zn Zn Zn Zn La Zn Zn Zn Zn Zn La Zn Zn Zn Zn Zn La Zn Zn Zn Zn Zn La Zn Zn Zn Zn Zn La Zn Zn Zn Zn Zn La Zn Zn Zn Zn Zn", "substrate_atoms": 96, "positions_from_the_learned_potential_A": [[-7.48, 10.47, 7.2], [-8.98, 8.98, 7.02], [-5.99, 11.97, 9.21], [-7.48, 10.47, 9.19], [-7.48, 10.47, 11.29], [-5.99, 11.97, 11.32], [-8.98, 8.98, 13.43], [-7.48, 10.47, 13.39], [-7.48, 10.48, 15.5], [-5.99, 11.97, 15.53], [-5.99, 11.97, 17.57], [-7.48, 10.48, 17.65], [-7.48, 13.47, 7.2], [-8.98, 11.97, 7.02], [-8.98, 11.97, 9.21], [-7.48, 13.47, 9.19], [-7.48, 13.47, 11.29], [-8.98, 11.97, 11.32], [-8.98, 11.97, 13.42], [-7.48, 13.47, 13.4], [-10.47, 10.47, 15.52], [-8.97, 11.97, 15.53], [-8.92, 11.91, 17.58], [-10.45, 10.46, 17.64], [-4.49, 7.48, 7.2], [-5.98, 5.99, 7.02], [-3.0, 8.98, 9.21], [-4.49, 7.48, 9.19], [-4.49, 7.48, 11.29], [-2.99, 8.98, 11.32], [-5.98, 5.98, 13.43], [-4.49, 7.48, 13.4], [-4.5, 7.49, 15.53], [-3.0, 8.98, 15.54], [-3.0, 8.98, 17.58], [-4.5, 7.49, 17.6], [-4.49, 10.47, 7.2], [-5.98, 8.98, 7.02], [-5.99, 8.98, 9.21], [-4.49, 10.47, 9.19], [-4.49, 10.47, 11.29], [-5.99, 8.98, 11.32], [-5.99, 8.98, 13.43], [-4.49, 10.47, 13.4], [-7.49, 7.49, 15.52], [-5.99, 8.98, 15.53], [-6.05, 9.04, 17.58], [-7.5, 7.51, 17.64], [-1.5, 4.49, 7.2], [-2.99, 2.99, 7.02], [-0.0, 5.98, 9.21], [-1.5, 4.49, 9.19], [-1.5, 4.49, 11.29], [-0.0, 5.98, 11.32], [-0.0, 5.99, 13.44], [-1.5, 4.49, 13.41], [-1.5, 4.49, 15.53], [0.0, 5.98, 15.54], [0.0, 5.98, 17.59], [-1.49, 4.49, 17.61], [-1.5, 7.48, 7.2], [-2.99, 5.99, 7.02], [-3.0, 5.98, 9.21], [-1.5, 7.48, 9.19], [-1.5, 7.48, 11.29], [-2.99, 5.98, 11.32], [-2.99, 5.99, 13.44], [-1.5, 7.48, 13.4], [-4.49, 4.49, 15.53], [-3.0, 5.99, 15.56], [-3.0, 6.0, 17.59], [-4.5, 4.5, 17.66], [-10.48, 13.47, 7.2], [-11.97, 11.97, 7.02], [2.99, 2.99, 9.21], [-10.48, 13.47, 9.19], [1.49, 1.5, 11.29], [-8.98, 14.96, 11.32], [2.99, 2.99, 13.43], [-10.48, 13.47, 13.4], [-10.47, 13.46, 15.52], [-11.97, 11.97, 15.54], [-11.97, 11.97, 17.57], [-10.46, 13.46, 17.59], [1.5, 4.49, 7.2], [0.0, 2.99, 7.02], [-0.0, 2.99, 9.21], [1.5, 4.49, 9.19], [1.49, 4.49, 11.29], [-0.0, 2.99, 11.32], [-0.0, 2.99, 13.44], [1.5, 4.49, 13.4], [-1.5, 1.5, 15.52], [0.0, 2.99, 15.55], [0.01, 2.98, 17.58], [-1.48, 1.49, 17.65], [-9.49, 12.48, 31.38], [-8.99, 8.99, 31.35], [0.49, 2.5, 30.0], [-11.94, 11.94, 29.21], [-10.03, 10.03, 29.21], [-9.49, 12.48, 28.34], [-7.49, 10.49, 26.94], [-10.98, 10.98, 26.91], [-9.49, 12.49, 25.48], [-9.98, 9.99, 24.67], [-0.01, 0.01, 24.67], [-7.49, 10.49, 23.82], [-9.38, 12.38, 22.3], [-6.01, 11.99, 21.92], [0.37, 2.62, 21.01], [2.9, 3.09, 20.62], [-7.37, 13.35, 19.85], [-10.2, 13.19, 19.54], [-5.5, 8.49, 31.38], [-5.0, 5.0, 31.35], [-7.49, 10.49, 30.0], [-7.95, 7.95, 29.21], [-6.04, 6.04, 29.21], [-5.5, 8.49, 28.34], [-3.5, 6.5, 26.94], [-6.99, 6.99, 26.91], [-5.5, 8.5, 25.48], [-5.99, 5.99, 24.67], [-7.99, 7.99, 24.67], [-3.56, 6.56, 23.88], [-5.61, 8.61, 22.3], [-1.88, 7.86, 22.53], [-7.49, 10.48, 20.09], [-4.63, 10.62, 19.85], [-2.93, 8.91, 20.64], [-4.78, 7.77, 19.54], [-1.51, 4.5, 31.38], [-1.01, 1.01, 31.35], [-3.5, 6.5, 30.0], [-3.95, 3.96, 29.21], [-2.05, 2.05, 29.21], [-1.51, 4.5, 28.34], [0.49, 2.51, 26.94], [-3.0, 3.0, 26.91], [-1.51, 4.5, 25.48], [-2.0, 2.0, 24.67], [-4.0, 4.0, 24.67], [0.55, 2.45, 23.89], [-1.51, 4.5, 22.55], [-1.12, 1.12, 22.53], [-3.39, 6.38, 21.02], [-0.97, 6.95, 20.25], [0.91, 5.08, 20.31], [-1.5, 4.49, 19.62]], "relaxed_positions_A": [[-7.48, 10.47, 7.2], [-8.98, 8.98, 7.02], [-5.99, 11.97, 9.21], [-7.48, 10.47, 9.19], [-7.48, 10.47, 11.29], [-5.99, 11.97, 11.32], [-8.98, 8.98, 13.42], [-7.48, 10.47, 13.39], [-7.49, 10.48, 15.5], [-5.99, 11.97, 15.55], [-5.99, 11.97, 17.6], [-7.49, 10.48, 17.65], [-7.48, 13.47, 7.2], [-8.98, 11.97, 7.02], [-8.98, 11.97, 9.21], [-7.48, 13.47, 9.19], [-7.48, 13.47, 11.29], [-8.98, 11.97, 11.32], [-8.98, 11.97, 13.43], [-7.48, 13.47, 13.39], [-10.47, 10.47, 15.51], [-8.98, 11.97, 15.54], [-8.92, 11.91, 17.58], [-10.47, 10.46, 17.65], [-4.49, 7.48, 7.2], [-5.98, 5.99, 7.02], [-3.0, 8.98, 9.21], [-4.49, 7.48, 9.19], [-4.49, 7.48, 11.29], [-2.99, 8.98, 11.32], [-5.99, 5.99, 13.43], [-4.49, 7.48, 13.4], [-4.5, 7.49, 15.52], [-3.0, 8.98, 15.54], [-2.99, 8.97, 17.58], [-4.5, 7.49, 17.61], [-4.49, 10.47, 7.2], [-5.98, 8.98, 7.02], [-5.99, 8.98, 9.21], [-4.49, 10.47, 9.19], [-4.49, 10.47, 11.29], [-5.99, 8.98, 11.32], [-5.99, 8.98, 13.43], [-4.49, 10.48, 13.39], [-7.49, 7.49, 15.51], [-5.99, 8.98, 15.54], [-6.05, 9.04, 17.58], [-7.5, 7.49, 17.65], [-1.5, 4.49, 7.2], [-2.99, 2.99, 7.02], [-0.0, 5.98, 9.21], [-1.5, 4.49, 9.19], [-1.5, 4.49, 11.29], [-0.0, 5.98, 11.32], [-0.0, 5.99, 13.43], [-1.5, 4.49, 13.4], [-1.5, 4.49, 15.51], [-0.0, 5.99, 15.55], [-0.0, 5.99, 17.58], [-1.5, 4.49, 17.64], [-1.5, 7.48, 7.2], [-2.99, 5.99, 7.02], [-3.0, 5.98, 9.21], [-1.5, 7.48, 9.19], [-1.5, 7.48, 11.29], [-2.99, 5.98, 11.32], [-2.99, 5.98, 13.43], [-1.5, 7.48, 13.39], [-4.5, 4.5, 15.51], [-3.0, 5.99, 15.55], [-3.0, 5.99, 17.58], [-4.5, 4.5, 17.63], [-10.48, 13.47, 7.2], [-11.97, 11.97, 7.02], [2.99, 2.99, 9.21], [-10.48, 13.47, 9.19], [1.49, 1.5, 11.29], [-8.98, 14.96, 11.32], [2.99, 2.99, 13.43], [-10.48, 13.47, 13.4], [-10.47, 13.46, 15.52], [-11.97, 11.97, 15.54], [-11.98, 11.98, 17.57], [-10.47, 13.46, 17.61], [1.5, 4.49, 7.2], [0.0, 2.99, 7.02], [-0.0, 2.99, 9.21], [1.5, 4.49, 9.19], [1.49, 4.49, 11.29], [-0.0, 2.99, 11.32], [-0.0, 2.99, 13.43], [1.49, 4.49, 13.39], [-1.49, 1.49, 15.51], [-0.0, 2.99, 15.55], [-0.0, 2.99, 17.58], [-1.49, 1.49, 17.63], [-9.49, 12.47, 31.49], [-8.99, 8.99, 31.47], [0.49, 2.5, 30.12], [-11.93, 11.93, 29.33], [-10.03, 10.03, 29.33], [-9.49, 12.48, 28.46], [-7.49, 10.48, 27.06], [-10.98, 10.98, 27.03], [-9.49, 12.48, 25.6], [-9.98, 9.98, 24.79], [-0.01, 0.01, 24.79], [-7.49, 10.48, 23.96], [-9.39, 12.38, 22.39], [-5.99, 11.98, 22.16], [0.35, 2.64, 21.0], [2.89, 3.09, 20.59], [-7.28, 13.27, 20.0], [-10.2, 13.19, 19.56], [-5.5, 8.48, 31.49], [-5.0, 5.0, 31.47], [-7.49, 10.48, 30.12], [-7.94, 7.94, 29.33], [-6.04, 6.04, 29.33], [-5.5, 8.49, 28.46], [-3.5, 6.49, 27.06], [-6.99, 6.99, 27.03], [-5.49, 8.49, 25.6], [-5.99, 5.99, 24.79], [-7.99, 7.99, 24.79], [-3.56, 6.55, 23.97], [-5.59, 8.58, 22.39], [-1.91, 7.9, 22.6], [-7.49, 10.48, 20.21], [-4.7, 10.68, 20.0], [-2.91, 8.89, 20.59], [-4.77, 7.76, 19.56], [-1.51, 4.49, 31.49], [-1.01, 1.01, 31.47], [-3.5, 6.49, 30.12], [-3.95, 3.95, 29.33], [-2.05, 2.05, 29.33], [-1.5, 4.5, 28.46], [0.49, 2.5, 27.06], [-3.0, 3.0, 27.03], [-1.5, 4.5, 25.6], [-2.0, 2.0, 24.79], [-4.0, 4.0, 24.79], [0.55, 2.44, 23.97], [-1.5, 4.49, 22.69], [-1.09, 1.09, 22.6], [-3.36, 6.35, 21.0], [-0.91, 6.9, 20.4], [0.9, 5.08, 20.4], [-1.5, 4.49, 19.69]], "largest_force_eV_per_A": 0.041}, "run_times": ["structure search with the learned potential PET-MAD and D3 (150 atoms): 188 s on 16 vCPUs (Intel Xeon).", "r²SCAN+rVV10 relaxation of a slab in our DFT code, 7 runs (54 to 150 atoms): 62 to 757 s each on 16 vCPUs (AMD EPYC, Intel Xeon).", "r²SCAN+rVV10 single point of a slab in our DFT code, 7 runs (54 to 150 atoms): 49 to 339 s each on 16 vCPUs (AMD EPYC, Intel Xeon)."]}